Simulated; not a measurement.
{"material": "amorphous Al₀.₅Ta₀.₅O₁.₄₅N₀.₃₆ on GaN", "family": "amorphous insulators on GaN and silicon carbide", "design": {"channel": "GaN", "host": "Al", "guest": "Ta", "share": 0.5, "nitrogen": 0.2}, "what": "one periodic stack of amorphous Al₀.₅Ta₀.₅O₁.₄₅N₀.₃₆ and GaN(0001), with two interfaces", "formula": "Al20Ga120Ta20H18N136O65", "method": "Quenched from the melt with the learned potential PET-MAD, and partly relaxed in r²SCAN with the channel's inner planes held. The barriers use this stack's line-up, HSE06 edges for the channel, and dielectric-dependent PBE0 edges for the vibrating glass. The channel is two mirrored halves, whose backs are capped with hydrogen and face each other across a gap.", "check_against_measurements": {"summary": "Barriers for holes were compared with 18 photoemission values from three groups, mostly of simple oxides on GaN. A change of insulator within one group's values was 0.63 eV off, against 1.03 eV for predicting no change, but among the metal oxides alone it was hardly better than predicting no change. Barriers for electrons failed the same check (1.6 eV off, no better than no change), and oxynitrides, the interface's own dipole and the other properties are unchecked.", "properties": {"barrier for holes": {"bar": "missed, with an error in a change of 0.63 eV, where 0.5 was allowed and predicting no change gives 1.03", "least_change_taken_as_resolved": "0.65 eV"}}, "failed": {"barrier for electrons": "an error in a change of 1.63 eV, against a bar of 0.50 and 1.60 for predicting no change"}}, "caveats": ["The hybrid's gaps of these glasses can miss those of real films by about 2 eV either way. Silica's is 9.9 eV against a measured 8.9 (Afanas'ev and Stesmans, 2000), and MgO's barriers on GaN are 2.3 eV for holes and 0.1 for electrons, against a measured 1.2 and 2.8 (Supardan and colleagues, 2019)."], "caution": "Some of these results are doubtful; see the notes after them.", "against_photoemission": "This very pair wasn't compared. In the check's Al₂O₃ on GaN, the insulator's conduction edge over the channel's valence edge is 0.13 eV above the median of 3 series of measurements (whose values span 0.8 eV), and the barrier for holes is within 0.1 eV of the median of 2 series of measurements (whose values span 0.8 eV). In the check's Al₀.₆₄Ti₀.₃₆O₁.₆₈ on GaN, the insulator's conduction edge over the channel's valence edge is 1.55 eV above one group's measured value, and the barrier for holes is 0.66 eV above one group's measured value. In the check's Ta₂O₅ on GaN, the insulator's conduction edge over the channel's valence edge is 0.78 eV above one group's measured value, and the barrier for holes is 0.44 eV above one group's measured value. Nitrogen moves the valence edge, and this design may miss by another amount.", "quench_ps": 13.8, "barriers_ev": {"electrons": 1.039, "holes": 0.576}, "r2scan_gap_at_one_k_point_ev": 1.931, "largest_force_left_ev_angstrom": 0.478, "structure_from_learned_potential": {"lattice_angstrom": [[9.567, 5.524, 0.0], [-9.567, 5.524, 0.0], [0.0, 0.0, 46.08]], "sites_fractional": [["Ga", 0.9987, 0.5035, 0.6076], ["Ga", 0.1676, 0.8391, 0.6076], ["Ga", 0.0024, 0.0074, 0.6105], ["Ga", 0.1702, 0.3441, 0.611], ["Ga", 0.3388, 0.6735, 0.609], ["Ga", 0.3358, 0.1718, 0.6073], ["Ga", 0.5009, 0.5026, 0.6072], ["Ga", 0.6658, 0.8334, 0.6085], ["Ga", 0.5072, 0.0025, 0.6081], ["Ga", 0.6674, 0.3355, 0.6089], ["Ga", 0.8374, 0.6676, 0.6084], ["Ga", 0.8397, 0.1723, 0.6073], ["N", 0.1692, 0.6719, 0.5955], ["N", 0.3395, 0.0045, 0.5954], ["N", 0.1677, 0.1735, 0.5954], ["N", 0.3357, 0.5054, 0.5948], ["N", 0.5027, 0.836, 0.594], ["N", 0.5016, 0.3363, 0.5945], ["N", 0.6704, 0.6688, 0.595], ["N", 0.8342, 0.001, 0.5958], ["N", 0.6712, 0.1695, 0.5942], ["N", 0.8319, 0.5014, 0.594], ["N", 0.999, 0.8388, 0.5951], ["N", 0.0039, 0.3396, 0.5945], ["Ga", 0.1673, 0.6673, 0.5527], ["Ga", 0.3347, 0.0007, 0.5525], ["Ga", 0.1662, 0.1678, 0.553], ["Ga", 0.333, 0.5002, 0.5526], ["Ga", 0.5002, 0.8334, 0.5521], ["Ga", 0.5006, 0.3337, 0.5522], ["Ga", 0.6674, 0.6669, 0.5525], ["Ga", 0.8336, 0.9998, 0.5528], ["Ga", 0.6673, 0.1671, 0.5523], ["Ga", 0.8327, 0.4999, 0.5521], ["Ga", 0.9993, 0.8343, 0.5526], ["Ga", 0.0011, 0.3343, 0.5524], ["N", 0.0, 0.5, 0.5386], ["N", 0.1667, 0.8333, 0.5386], ["N", 0.0, 0.0, 0.5386], ["N", 0.1667, 0.3333, 0.5386], ["N", 0.3333, 0.6667, 0.5386], ["N", 0.3333, 0.1667, 0.5386], ["N", 0.5, 0.5, 0.5386], ["N", 0.6667, 0.8333, 0.5386], ["N", 0.5, 0.0, 0.5386], ["N", 0.6667, 0.3333, 0.5386], ["N", 0.8333, 0.6667, 0.5386], ["N", 0.8333, 0.1667, 0.5386], ["Ga", 0.0, 0.5, 0.4962], ["Ga", 0.1667, 0.8333, 0.4962], ["Ga", 0.0, 0.0, 0.4962], ["Ga", 0.1667, 0.3333, 0.4962], ["Ga", 0.3333, 0.6667, 0.4962], ["Ga", 0.3333, 0.1667, 0.4962], ["Ga", 0.5, 0.5, 0.4962], ["Ga", 0.6667, 0.8333, 0.4962], ["Ga", 0.5, 0.0, 0.4962], ["Ga", 0.6667, 0.3333, 0.4962], ["Ga", 0.8333, 0.6667, 0.4962], ["Ga", 0.8333, 0.1667, 0.4962], ["N", 0.1667, 0.6667, 0.4823], ["N", 0.3333, 1.0, 0.4823], ["N", 0.1667, 0.1667, 0.4823], ["N", 0.3333, 0.5, 0.4823], ["N", 0.5, 0.8333, 0.4823], ["N", 0.5, 0.3333, 0.4823], ["N", 0.6667, 0.6667, 0.4823], ["N", 0.8333, 1.0, 0.4823], ["N", 0.6667, 0.1667, 0.4823], ["N", 0.8333, 0.5, 0.4823], ["N", 0.0, 0.8333, 0.4823], ["N", 1.0, 0.3333, 0.4823], ["Ga", 0.1667, 0.6667, 0.4398], ["Ga", 0.3333, 1.0, 0.4398], ["Ga", 0.1667, 0.1667, 0.4398], ["Ga", 0.3333, 0.5, 0.4398], ["Ga", 0.5, 0.8333, 0.4398], ["Ga", 0.5, 0.3333, 0.4398], ["Ga", 0.6667, 0.6667, 0.4398], ["Ga", 0.8333, 1.0, 0.4398], ["Ga", 0.6667, 0.1667, 0.4398], ["Ga", 0.8333, 0.5, 0.4398], ["Ga", 0.0, 0.8333, 0.4398], ["Ga", 1.0, 0.3333, 0.4398], ["N", 0.0, 0.5, 0.4259], ["N", 0.1667, 0.8333, 0.4259], ["N", 0.0, 0.0, 0.4259], ["N", 0.1667, 0.3333, 0.4259], ["N", 0.3333, 0.6667, 0.4259], ["N", 0.3333, 0.1667, 0.4259], ["N", 0.5, 0.5, 0.4259], ["N", 0.6667, 0.8333, 0.4259], ["N", 0.5, 0.0, 0.4259], ["N", 0.6667, 0.3333, 0.4259], ["N", 0.8333, 0.6667, 0.4259], ["N", 0.8333, 0.1667, 0.4259], ["Ga", 0.0, 0.5, 0.3834], ["Ga", 0.1667, 0.8333, 0.3834], ["Ga", 0.0, 0.0, 0.3834], ["Ga", 0.1667, 0.3333, 0.3834], ["Ga", 0.3333, 0.6667, 0.3834], ["Ga", 0.3333, 0.1667, 0.3834], ["Ga", 0.5, 0.5, 0.3834], ["Ga", 0.6667, 0.8333, 0.3834], ["Ga", 0.5, 0.0, 0.3834], ["Ga", 0.6667, 0.3333, 0.3834], ["Ga", 0.8333, 0.6667, 0.3834], ["Ga", 0.8333, 0.1667, 0.3834], ["N", 0.1667, 0.6667, 0.3695], ["N", 0.3333, 1.0, 0.3695], ["N", 0.1667, 0.1667, 0.3695], ["N", 0.3333, 0.5, 0.3695], ["N", 0.5, 0.8333, 0.3695], ["N", 0.5, 0.3333, 0.3695], ["N", 0.6667, 0.6667, 0.3695], ["N", 0.8333, 1.0, 0.3695], ["N", 0.6667, 0.1667, 0.3695], ["N", 0.8333, 0.5, 0.3695], ["N", 0.0, 0.8333, 0.3695], ["N", 1.0, 0.3333, 0.3695], ["H", 0.3333, 1.0, 0.3474], ["H", 0.1667, 0.1667, 0.3474], ["H", 0.3333, 0.5, 0.3474], ["H", 0.5, 0.8333, 0.3474], ["H", 0.6667, 0.6667, 0.3474], ["H", 0.6667, 0.1667, 0.3474], ["H", 0.8333, 0.5, 0.3474], ["H", 0.0, 0.8333, 0.3474], ["H", 1.0, 0.3333, 0.3474], ["Ga", 0.9989, 0.4994, 0.0067], ["Ga", 0.1627, 0.8283, 0.0068], ["Ga", 0.0099, 0.9978, 0.9987], ["Ga", 0.1624, 0.3301, 0.0035], ["Ga", 0.3286, 0.6598, 0.9969], ["Ga", 0.3324, 0.1709, 0.9975], ["Ga", 0.503, 0.5043, 0.9997], ["Ga", 0.67, 0.8352, 0.0004], ["Ga", 0.4911, 0.001, 0.9964], ["Ga", 0.6704, 0.3347, 0.001], ["Ga", 0.8308, 0.6644, 1.0], ["Ga", 0.8329, 0.1631, 0.9982], ["N", 0.1718, 0.6651, 0.0164], ["N", 0.3307, 0.0037, 0.0137], ["N", 0.1696, 0.1656, 0.0147], ["N", 0.3329, 0.4985, 0.0135], ["N", 0.496, 0.8341, 0.0104], ["N", 0.5003, 0.3338, 0.0122], ["N", 0.6658, 0.667, 0.015], ["N", 0.842, 0.0021, 0.0126], ["N", 0.6632, 0.1615, 0.012], ["N", 0.8292, 0.499, 0.0163], ["N", 0.9948, 0.8291, 0.0151], ["N", 0.9944, 0.328, 0.015], ["Ga", 0.1688, 0.6664, 0.058], ["Ga", 0.3351, 0.0026, 0.0564], ["Ga", 0.1673, 0.1653, 0.0566], ["Ga", 0.3342, 0.5009, 0.0562], ["Ga", 0.4989, 0.8335, 0.0548], ["Ga", 0.4995, 0.3335, 0.0557], ["Ga", 0.6666, 0.6666, 0.0566], ["Ga", 0.8352, 0.0007, 0.0555], ["Ga", 0.6663, 0.1654, 0.0554], ["Ga", 0.8316, 0.5003, 0.0577], ["Ga", 0.9976, 0.8329, 0.0572], ["Ga", 0.9985, 0.331, 0.0573], ["N", 0.0, 0.5, 0.0703], ["N", 0.1667, 0.8333, 0.0703], ["N", 0.0, 0.0, 0.0703], ["N", 0.1667, 0.3333, 0.0703], ["N", 0.3333, 0.6667, 0.0703], ["N", 0.3333, 0.1667, 0.0703], ["N", 0.5, 0.5, 0.0703], ["N", 0.6667, 0.8333, 0.0703], ["N", 0.5, 0.0, 0.0703], ["N", 0.6667, 0.3333, 0.0703], ["N", 0.8333, 0.6667, 0.0703], ["N", 0.8333, 0.1667, 0.0703], ["Ga", 0.0, 0.5, 0.1127], ["Ga", 0.1667, 0.8333, 0.1127], ["Ga", 0.0, 0.0, 0.1127], ["Ga", 0.1667, 0.3333, 0.1127], ["Ga", 0.3333, 0.6667, 0.1127], ["Ga", 0.3333, 0.1667, 0.1127], ["Ga", 0.5, 0.5, 0.1127], ["Ga", 0.6667, 0.8333, 0.1127], ["Ga", 0.5, 0.0, 0.1127], ["Ga", 0.6667, 0.3333, 0.1127], ["Ga", 0.8333, 0.6667, 0.1127], ["Ga", 0.8333, 0.1667, 0.1127], ["N", 0.1667, 0.6667, 0.1266], ["N", 0.3333, 1.0, 0.1266], ["N", 0.1667, 0.1667, 0.1266], ["N", 0.3333, 0.5, 0.1266], ["N", 0.5, 0.8333, 0.1266], ["N", 0.5, 0.3333, 0.1266], ["N", 0.6667, 0.6667, 0.1266], ["N", 0.8333, 1.0, 0.1266], ["N", 0.6667, 0.1667, 0.1266], ["N", 0.8333, 0.5, 0.1266], ["N", 0.0, 0.8333, 0.1266], ["N", 1.0, 0.3333, 0.1266], ["Ga", 0.1667, 0.6667, 0.1691], ["Ga", 0.3333, 1.0, 0.1691], ["Ga", 0.1667, 0.1667, 0.1691], ["Ga", 0.3333, 0.5, 0.1691], ["Ga", 0.5, 0.8333, 0.1691], ["Ga", 0.5, 0.3333, 0.1691], ["Ga", 0.6667, 0.6667, 0.1691], ["Ga", 0.8333, 1.0, 0.1691], ["Ga", 0.6667, 0.1667, 0.1691], ["Ga", 0.8333, 0.5, 0.1691], ["Ga", 0.0, 0.8333, 0.1691], ["Ga", 1.0, 0.3333, 0.1691], ["N", 0.0, 0.5, 0.183], ["N", 0.1667, 0.8333, 0.183], ["N", 0.0, 0.0, 0.183], ["N", 0.1667, 0.3333, 0.183], ["N", 0.3333, 0.6667, 0.183], ["N", 0.3333, 0.1667, 0.183], ["N", 0.5, 0.5, 0.183], ["N", 0.6667, 0.8333, 0.183], ["N", 0.5, 0.0, 0.183], ["N", 0.6667, 0.3333, 0.183], ["N", 0.8333, 0.6667, 0.183], ["N", 0.8333, 0.1667, 0.183], ["Ga", 0.0, 0.5, 0.2254], ["Ga", 0.1667, 0.8333, 0.2254], ["Ga", 0.0, 0.0, 0.2254], ["Ga", 0.1667, 0.3333, 0.2254], ["Ga", 0.3333, 0.6667, 0.2254], ["Ga", 0.3333, 0.1667, 0.2254], ["Ga", 0.5, 0.5, 0.2254], ["Ga", 0.6667, 0.8333, 0.2254], ["Ga", 0.5, 0.0, 0.2254], ["Ga", 0.6667, 0.3333, 0.2254], ["Ga", 0.8333, 0.6667, 0.2254], ["Ga", 0.8333, 0.1667, 0.2254], ["N", 0.1667, 0.6667, 0.2393], ["N", 0.3333, 1.0, 0.2393], ["N", 0.1667, 0.1667, 0.2393], ["N", 0.3333, 0.5, 0.2393], ["N", 0.5, 0.8333, 0.2393], ["N", 0.5, 0.3333, 0.2393], ["N", 0.6667, 0.6667, 0.2393], ["N", 0.8333, 1.0, 0.2393], ["N", 0.6667, 0.1667, 0.2393], ["N", 0.8333, 0.5, 0.2393], ["N", 0.0, 0.8333, 0.2393], ["N", 1.0, 0.3333, 0.2393], ["H", 0.3333, 1.0, 0.2615], ["H", 0.1667, 0.1667, 0.2615], ["H", 0.3333, 0.5, 0.2615], ["H", 0.5, 0.8333, 0.2615], ["H", 0.6667, 0.6667, 0.2615], ["H", 0.6667, 0.1667, 0.2615], ["H", 0.8333, 0.5, 0.2615], ["H", 0.0, 0.8333, 0.2615], ["H", 1.0, 0.3333, 0.2615], ["O", 0.0335, 0.0059, 0.8473], ["O", 0.8028, 0.475, 0.7008], ["Ta", 0.8133, 0.1088, 0.9186], ["O", 0.0527, 0.7784, 0.7], ["N", 0.1789, 0.5, 0.7889], ["Ta", 0.2467, 0.811, 0.7134], ["Al", 0.831, 0.5641, 0.7924], ["O", 0.5258, 0.1252, 0.792], ["O", 0.6904, 0.9492, 0.6963], ["O", 0.1999, 0.1053, 0.7517], ["Ta", 0.587, 0.8236, 0.8868], ["N", 0.3351, 0.7753, 0.8112], ["O", 0.6848, 0.342, 0.9596], ["O", 0.824, 0.2628, 0.9024], ["Ta", 0.3601, 0.3787, 0.6774], ["Ta", 0.1836, 0.2141, 0.9347], ["Al", 0.7115, 0.1976, 0.7833], ["Al", 0.7653, 0.1136, 0.715], ["O", 0.5951, 0.9177, 0.848], ["O", 0.3223, 0.1774, 0.648], ["N", 0.1699, 0.3692, 0.6519], ["O", 0.5156, 0.6825, 0.9166], ["N", 0.9193, 0.7598, 0.8777], ["O", 0.9902, 0.522, 0.9681], ["O", 0.6398, 0.7944, 0.6483], ["O", 0.8327, 0.0369, 0.8722], ["Al", 0.5897, 0.3852, 0.7686], ["N", 0.6256, 0.8088, 0.7978], ["Ta", 0.6916, 0.6855, 0.9383], ["O", 0.5489, 0.253, 0.7414], ["O", 0.2671, 0.0477, 0.8028], ["N", 0.1932, 0.1988, 0.6937], ["Ta", 0.1864, 0.0295, 0.6706], ["O", 0.6946, 0.5724, 0.7698], ["Al", 0.2311, 0.5506, 0.6704], ["O", 0.0193, 0.0498, 0.6513], ["O", 0.5622, 0.242, 0.9059], ["O", 0.5579, 0.0016, 0.6475], ["O", 0.9522, 0.9766, 0.7175], ["O", 0.4821, 0.2963, 0.8417], ["O", 0.2458, 0.6579, 0.7407], ["Al", 0.63, 0.3204, 0.7058], ["O", 0.743, 0.3765, 0.7839], ["Ta", 0.1937, 0.6713, 0.7826], ["Al", 0.6892, 0.1723, 0.6593], ["Al", 0.8445, 0.4986, 0.9466], ["N", 0.3955, 0.734, 0.8731], ["O", 0.1896, 0.3476, 0.7466], ["N", 0.282, 0.6127, 0.9558], ["O", 0.2947, 0.003, 0.6976], ["Ta", 0.9449, 0.6084, 0.6783], ["O", 0.2924, 0.3856, 0.9174], ["O", 0.6723, 0.5706, 0.9046], ["Ta", 0.2365, 0.9744, 0.9409], ["Ta", 0.2972, 0.4155, 0.7917], ["O", 0.9781, 0.5236, 0.6464], ["O", 0.795, 0.4723, 0.8711], ["O", 0.1509, 0.8803, 0.6457], ["Al", 0.5264, 0.2159, 0.9416], ["O", 0.1592, 0.8109, 0.9661], ["O", 0.6223, 0.9796, 0.9113], ["O", 0.7186, 0.8401, 0.7486], ["O", 0.8215, 0.1482, 0.9578], ["Al", 0.3818, 0.546, 0.9364], ["Ta", 0.9633, 0.9532, 0.8857], ["Al", 0.7717, 0.8566, 0.7128], ["Ta", 0.737, 0.6191, 0.8639], ["O", 0.4075, 0.836, 0.6963], ["N", 0.239, 0.8308, 0.9138], ["N", 0.3431, 0.1873, 0.952], ["O", 0.1488, 0.0243, 0.9076], ["O", 0.1307, 0.283, 0.9646], ["N", 0.3391, 0.5152, 0.6973], ["O", 0.0875, 0.0024, 0.961], ["Ta", 0.4784, 0.7419, 0.8249], ["O", 0.6584, 0.3014, 0.6472], ["O", 0.7783, 0.1106, 0.806], ["O", 0.1049, 0.6664, 0.8589], ["O", 0.8517, 0.1843, 0.6484], ["O", 0.5106, 0.5374, 0.9594], ["O", 0.7479, 0.1096, 0.7535], ["Al", 0.7004, 0.2942, 0.8823], ["O", 0.4192, 0.323, 0.7799], ["O", 0.4127, 0.5431, 0.8205], ["O", 0.8246, 0.6561, 0.6498], ["N", 0.2942, 0.9095, 0.7514], ["Al", 0.7438, 0.0814, 0.8436], ["N", 0.1688, 0.2491, 0.812], ["Ta", 0.2757, 0.8081, 0.8725], ["O", 0.4402, 0.5683, 0.7592], ["Al", 0.5331, 0.8532, 0.6693], ["O", 0.0101, 0.6479, 0.7862], ["O", 0.949, 0.2042, 0.7041], ["O", 0.002, 0.1285, 0.914], ["Al", 0.3005, 0.5292, 0.7353], ["O", 0.1318, 0.6146, 0.6897], ["Al", 0.6682, 0.6577, 0.6624], ["Ta", 0.145, 0.6576, 0.9413], ["O", 0.7897, 0.8605, 0.9102], ["O", 0.7816, 0.6064, 0.8251], ["O", 0.4475, 0.035, 0.957], ["Al", 0.7646, 0.9712, 0.7788], ["O", 0.5, 0.3586, 0.695], ["N", 0.6608, 0.1872, 0.8498], ["O", 0.5101, 0.5062, 0.648], ["O", 0.3574, 0.694, 0.6488], ["Al", 0.6163, 0.6854, 0.7689], ["Ta", 0.0922, 0.1599, 0.7281], ["Al", 0.01, 0.2038, 0.6668], ["O", 0.3457, 0.9883, 0.8576], ["Al", 0.9631, 0.6086, 0.8819], ["O", 0.944, 0.0104, 0.7837], ["Ta", 0.4828, 0.1412, 0.8341], ["Ta", 0.098, 0.0647, 0.8086], ["N", 0.8132, 0.6402, 0.9592], ["Ta", 0.358, 0.091, 0.7647], ["O", 0.6791, 0.1915, 0.6972], ["O", 0.6983, 0.8303, 0.962], ["O", 0.6343, 0.7141, 0.8596], ["O", 0.7068, 0.6947, 0.6979], ["N", 0.9818, 0.5558, 0.9172]]}, "structure_after_r2scan": {"lattice_angstrom": [[9.567, 5.524, 0.0], [-9.567, 5.524, 0.0], [0.0, 0.0, 46.08]], "sites_fractional": [["Ga", 0.9959, 0.5009, 0.6078], ["Ga", 0.1624, 0.8383, 0.6105], ["Ga", 0.9996, 0.0068, 0.6112], ["Ga", 0.1671, 0.3407, 0.6118], ["Ga", 0.3357, 0.671, 0.6095], ["Ga", 0.3282, 0.166, 0.6118], ["Ga", 0.496, 0.4983, 0.6078], ["Ga", 0.6632, 0.8303, 0.6087], ["Ga", 0.504, 0.9996, 0.6083], ["Ga", 0.663, 0.3325, 0.6093], ["Ga", 0.8339, 0.6652, 0.6083], ["Ga", 0.837, 0.1705, 0.6077], ["N", 0.1663, 0.672, 0.5964], ["N", 0.3347, 0.0017, 0.5972], ["N", 0.1653, 0.171, 0.5961], ["N", 0.332, 0.5029, 0.5952], ["N", 0.5001, 0.8332, 0.5942], ["N", 0.4945, 0.33, 0.5957], ["N", 0.6664, 0.665, 0.595], ["N", 0.8311, 0.9992, 0.596], ["N", 0.6685, 0.1674, 0.5945], ["N", 0.8286, 0.4987, 0.5942], ["N", 0.9963, 0.8377, 0.5957], ["N", 0.0016, 0.3373, 0.5948], ["Ga", 0.1671, 0.668, 0.5533], ["Ga", 0.3336, 0.0008, 0.5535], ["Ga", 0.1667, 0.1678, 0.5536], ["Ga", 0.3324, 0.4999, 0.5529], ["Ga", 0.4999, 0.8331, 0.5523], ["Ga", 0.4988, 0.332, 0.5531], ["Ga", 0.6668, 0.6663, 0.5526], ["Ga", 0.8335, 0.9997, 0.553], ["Ga", 0.6671, 0.167, 0.5524], ["Ga", 0.8323, 0.4995, 0.5523], ["Ga", 0.9995, 0.8344, 0.553], ["Ga", 0.0011, 0.334, 0.5526], ["N", 0.0, 0.5, 0.5386], ["N", 0.1667, 0.8333, 0.5386], ["N", 0.0, 0.0, 0.5386], ["N", 0.1667, 0.3333, 0.5386], ["N", 0.3333, 0.6667, 0.5386], ["N", 0.3333, 0.1667, 0.5386], ["N", 0.5, 0.5, 0.5386], ["N", 0.6667, 0.8333, 0.5386], ["N", 0.5, 0.0, 0.5386], ["N", 0.6667, 0.3333, 0.5386], ["N", 0.8333, 0.6667, 0.5386], ["N", 0.8333, 0.1667, 0.5386], ["Ga", 0.0, 0.5, 0.4962], ["Ga", 0.1667, 0.8333, 0.4962], ["Ga", 0.0, 0.0, 0.4962], ["Ga", 0.1667, 0.3333, 0.4962], ["Ga", 0.3333, 0.6667, 0.4962], ["Ga", 0.3333, 0.1667, 0.4962], ["Ga", 0.5, 0.5, 0.4962], ["Ga", 0.6667, 0.8333, 0.4962], ["Ga", 0.5, 0.0, 0.4962], ["Ga", 0.6667, 0.3333, 0.4962], ["Ga", 0.8333, 0.6667, 0.4962], ["Ga", 0.8333, 0.1667, 0.4962], ["N", 0.1667, 0.6667, 0.4823], ["N", 0.3333, 1.0, 0.4823], ["N", 0.1667, 0.1667, 0.4823], ["N", 0.3333, 0.5, 0.4823], ["N", 0.5, 0.8333, 0.4823], ["N", 0.5, 0.3333, 0.4823], ["N", 0.6667, 0.6667, 0.4823], ["N", 0.8333, 1.0, 0.4823], ["N", 0.6667, 0.1667, 0.4823], ["N", 0.8333, 0.5, 0.4823], ["N", 0.0, 0.8333, 0.4823], ["N", 1.0, 0.3333, 0.4823], ["Ga", 0.1667, 0.6667, 0.4398], ["Ga", 0.3333, 1.0, 0.4398], ["Ga", 0.1667, 0.1667, 0.4398], ["Ga", 0.3333, 0.5, 0.4398], ["Ga", 0.5, 0.8333, 0.4398], ["Ga", 0.5, 0.3333, 0.4398], ["Ga", 0.6667, 0.6667, 0.4398], ["Ga", 0.8333, 1.0, 0.4398], ["Ga", 0.6667, 0.1667, 0.4398], ["Ga", 0.8333, 0.5, 0.4398], ["Ga", 0.0, 0.8333, 0.4398], ["Ga", 1.0, 0.3333, 0.4398], ["N", 0.0, 0.5, 0.4259], ["N", 0.1667, 0.8333, 0.4259], ["N", 0.0, 0.0, 0.4259], ["N", 0.1667, 0.3333, 0.4259], ["N", 0.3333, 0.6667, 0.4259], ["N", 0.3333, 0.1667, 0.4259], ["N", 0.5, 0.5, 0.4259], ["N", 0.6667, 0.8333, 0.4259], ["N", 0.5, 0.0, 0.4259], ["N", 0.6667, 0.3333, 0.4259], ["N", 0.8333, 0.6667, 0.4259], ["N", 0.8333, 0.1667, 0.4259], ["Ga", 0.0, 0.5, 0.3834], ["Ga", 0.1667, 0.8333, 0.3834], ["Ga", 0.0, 0.0, 0.3834], ["Ga", 0.1667, 0.3333, 0.3834], ["Ga", 0.3333, 0.6667, 0.3834], ["Ga", 0.3333, 0.1667, 0.3834], ["Ga", 0.5, 0.5, 0.3834], ["Ga", 0.6667, 0.8333, 0.3834], ["Ga", 0.5, 0.0, 0.3834], ["Ga", 0.6667, 0.3333, 0.3834], ["Ga", 0.8333, 0.6667, 0.3834], ["Ga", 0.8333, 0.1667, 0.3834], ["N", 0.1667, 0.6667, 0.3695], ["N", 0.3333, 1.0, 0.3695], ["N", 0.1667, 0.1667, 0.3695], ["N", 0.3333, 0.5, 0.3695], ["N", 0.5, 0.8333, 0.3695], ["N", 0.5, 0.3333, 0.3695], ["N", 0.6667, 0.6667, 0.3695], ["N", 0.8333, 1.0, 0.3695], ["N", 0.6667, 0.1667, 0.3695], ["N", 0.8333, 0.5, 0.3695], ["N", 0.0, 0.8333, 0.3695], ["N", 1.0, 0.3333, 0.3695], ["H", 0.3333, 1.0, 0.3474], ["H", 0.1667, 0.1667, 0.3474], ["H", 0.3333, 0.5, 0.3474], ["H", 0.5, 0.8333, 0.3474], ["H", 0.6667, 0.6667, 0.3474], ["H", 0.6667, 0.1667, 0.3474], ["H", 0.8333, 0.5, 0.3474], ["H", 0.0, 0.8333, 0.3474], ["H", 1.0, 0.3333, 0.3474], ["Ga", 0.9999, 0.4995, 0.0048], ["Ga", 0.1631, 0.8274, 0.0047], ["Ga", 0.0103, 0.9971, 0.9975], ["Ga", 0.1625, 0.3284, 0.0024], ["Ga", 0.3276, 0.6584, 0.9957], ["Ga", 0.3326, 0.1681, 0.9959], ["Ga", 0.5027, 0.5031, 0.9992], ["Ga", 0.6691, 0.8331, 0.9996], ["Ga", 0.4926, 0.0003, 0.9958], ["Ga", 0.6712, 0.334, 0.0002], ["Ga", 0.8302, 0.6633, 0.9994], ["Ga", 0.8321, 0.1604, 0.9976], ["N", 0.1717, 0.6652, 0.0155], ["N", 0.3304, 0.0017, 0.013], ["N", 0.1705, 0.1642, 0.014], ["N", 0.3323, 0.4973, 0.013], ["N", 0.496, 0.8326, 0.0102], ["N", 0.5, 0.3321, 0.0116], ["N", 0.6656, 0.6657, 0.0147], ["N", 0.8414, 0.9999, 0.0123], ["N", 0.6645, 0.1612, 0.012], ["N", 0.8304, 0.4984, 0.0157], ["N", 0.9962, 0.8287, 0.0143], ["N", 0.9947, 0.3273, 0.0141], ["Ga", 0.1688, 0.6666, 0.0572], ["Ga", 0.3346, 0.0022, 0.0557], ["Ga", 0.1676, 0.1652, 0.056], ["Ga", 0.3339, 0.5008, 0.0558], ["Ga", 0.4987, 0.8333, 0.0544], ["Ga", 0.4993, 0.333, 0.0552], ["Ga", 0.6666, 0.6665, 0.0563], ["Ga", 0.8353, 0.0003, 0.0552], ["Ga", 0.6663, 0.1652, 0.0552], ["Ga", 0.8319, 0.5002, 0.0571], ["Ga", 0.9981, 0.8329, 0.0565], ["Ga", 0.9985, 0.3312, 0.0566], ["N", 0.0, 0.5, 0.0703], ["N", 0.1667, 0.8333, 0.0703], ["N", 0.0, 0.0, 0.0703], ["N", 0.1667, 0.3333, 0.0703], ["N", 0.3333, 0.6667, 0.0703], ["N", 0.3333, 0.1667, 0.0703], ["N", 0.5, 0.5, 0.0703], ["N", 0.6667, 0.8333, 0.0703], ["N", 0.5, 0.0, 0.0703], ["N", 0.6667, 0.3333, 0.0703], ["N", 0.8333, 0.6667, 0.0703], ["N", 0.8333, 0.1667, 0.0703], ["Ga", 0.0, 0.5, 0.1127], ["Ga", 0.1667, 0.8333, 0.1127], ["Ga", 0.0, 0.0, 0.1127], ["Ga", 0.1667, 0.3333, 0.1127], ["Ga", 0.3333, 0.6667, 0.1127], ["Ga", 0.3333, 0.1667, 0.1127], ["Ga", 0.5, 0.5, 0.1127], ["Ga", 0.6667, 0.8333, 0.1127], ["Ga", 0.5, 0.0, 0.1127], ["Ga", 0.6667, 0.3333, 0.1127], ["Ga", 0.8333, 0.6667, 0.1127], ["Ga", 0.8333, 0.1667, 0.1127], ["N", 0.1667, 0.6667, 0.1266], ["N", 0.3333, 1.0, 0.1266], ["N", 0.1667, 0.1667, 0.1266], ["N", 0.3333, 0.5, 0.1266], ["N", 0.5, 0.8333, 0.1266], ["N", 0.5, 0.3333, 0.1266], ["N", 0.6667, 0.6667, 0.1266], ["N", 0.8333, 1.0, 0.1266], ["N", 0.6667, 0.1667, 0.1266], ["N", 0.8333, 0.5, 0.1266], ["N", 0.0, 0.8333, 0.1266], ["N", 1.0, 0.3333, 0.1266], ["Ga", 0.1667, 0.6667, 0.1691], ["Ga", 0.3333, 1.0, 0.1691], ["Ga", 0.1667, 0.1667, 0.1691], ["Ga", 0.3333, 0.5, 0.1691], ["Ga", 0.5, 0.8333, 0.1691], ["Ga", 0.5, 0.3333, 0.1691], ["Ga", 0.6667, 0.6667, 0.1691], ["Ga", 0.8333, 1.0, 0.1691], ["Ga", 0.6667, 0.1667, 0.1691], ["Ga", 0.8333, 0.5, 0.1691], ["Ga", 0.0, 0.8333, 0.1691], ["Ga", 1.0, 0.3333, 0.1691], ["N", 0.0, 0.5, 0.183], ["N", 0.1667, 0.8333, 0.183], ["N", 0.0, 0.0, 0.183], ["N", 0.1667, 0.3333, 0.183], ["N", 0.3333, 0.6667, 0.183], ["N", 0.3333, 0.1667, 0.183], ["N", 0.5, 0.5, 0.183], ["N", 0.6667, 0.8333, 0.183], ["N", 0.5, 0.0, 0.183], ["N", 0.6667, 0.3333, 0.183], ["N", 0.8333, 0.6667, 0.183], ["N", 0.8333, 0.1667, 0.183], ["Ga", 0.0, 0.5, 0.2254], ["Ga", 0.1667, 0.8333, 0.2254], ["Ga", 0.0, 0.0, 0.2254], ["Ga", 0.1667, 0.3333, 0.2254], ["Ga", 0.3333, 0.6667, 0.2254], ["Ga", 0.3333, 0.1667, 0.2254], ["Ga", 0.5, 0.5, 0.2254], ["Ga", 0.6667, 0.8333, 0.2254], ["Ga", 0.5, 0.0, 0.2254], ["Ga", 0.6667, 0.3333, 0.2254], ["Ga", 0.8333, 0.6667, 0.2254], ["Ga", 0.8333, 0.1667, 0.2254], ["N", 0.1667, 0.6667, 0.2393], ["N", 0.3333, 1.0, 0.2393], ["N", 0.1667, 0.1667, 0.2393], ["N", 0.3333, 0.5, 0.2393], ["N", 0.5, 0.8333, 0.2393], ["N", 0.5, 0.3333, 0.2393], ["N", 0.6667, 0.6667, 0.2393], ["N", 0.8333, 1.0, 0.2393], ["N", 0.6667, 0.1667, 0.2393], ["N", 0.8333, 0.5, 0.2393], ["N", 0.0, 0.8333, 0.2393], ["N", 1.0, 0.3333, 0.2393], ["H", 0.3333, 1.0, 0.2615], ["H", 0.1667, 0.1667, 0.2615], ["H", 0.3333, 0.5, 0.2615], ["H", 0.5, 0.8333, 0.2615], ["H", 0.6667, 0.6667, 0.2615], ["H", 0.6667, 0.1667, 0.2615], ["H", 0.8333, 0.5, 0.2615], ["H", 0.0, 0.8333, 0.2615], ["H", 1.0, 0.3333, 0.2615], ["O", 0.0324, 0.0034, 0.8416], ["O", 0.7999, 0.4675, 0.7002], ["Ta", 0.8116, 0.0899, 0.9183], ["O", 0.0445, 0.7675, 0.7016], ["N", 0.2369, 0.5407, 0.7847], ["Ta", 0.2428, 0.8047, 0.7131], ["Al", 0.8401, 0.5609, 0.791], ["O", 0.5285, 0.1304, 0.7934], ["O", 0.6892, 0.9394, 0.6961], ["O", 0.1972, 0.0999, 0.7559], ["Ta", 0.5758, 0.8076, 0.8847], ["N", 0.3277, 0.788, 0.8176], ["O", 0.6873, 0.3419, 0.9591], ["O", 0.8291, 0.2468, 0.9012], ["Ta", 0.3507, 0.3683, 0.6789], ["Ta", 0.1776, 0.207, 0.933], ["Al", 0.7093, 0.1914, 0.784], ["Al", 0.7526, 0.1002, 0.7152], ["O", 0.5903, 0.9075, 0.845], ["O", 0.2928, 0.1604, 0.6517], ["N", 0.1645, 0.3637, 0.6531], ["O", 0.5126, 0.6753, 0.9154], ["N", 0.8956, 0.7494, 0.8737], ["O", 0.994, 0.5242, 0.9663], ["O", 0.6369, 0.788, 0.6484], ["O", 0.8287, 0.0201, 0.8688], ["Al", 0.5994, 0.3859, 0.7673], ["N", 0.6157, 0.8026, 0.7933], ["Ta", 0.6926, 0.6838, 0.9369], ["O", 0.5454, 0.2469, 0.7411], ["O", 0.2772, 0.062, 0.8042], ["N", 0.192, 0.1977, 0.6978], ["Ta", 0.1422, 0.0041, 0.6773], ["O", 0.7088, 0.5729, 0.7673], ["Al", 0.2301, 0.5452, 0.6713], ["O", 0.0049, 0.047, 0.6518], ["O", 0.5731, 0.2379, 0.9054], ["O", 0.5565, 0.9964, 0.6474], ["O", 0.9776, 0.9629, 0.7073], ["O", 0.5289, 0.3408, 0.8463], ["O", 0.2485, 0.6637, 0.7395], ["Al", 0.6257, 0.3139, 0.705], ["O", 0.7506, 0.3734, 0.7823], ["Ta", 0.2148, 0.7012, 0.7828], ["Al", 0.6838, 0.1675, 0.6592], ["Al", 0.8472, 0.5007, 0.9455], ["N", 0.3873, 0.7222, 0.8718], ["O", 0.1799, 0.3396, 0.7462], ["N", 0.2812, 0.6099, 0.9548], ["O", 0.2748, 0.9946, 0.7021], ["Ta", 0.9399, 0.6039, 0.6777], ["O", 0.2913, 0.3807, 0.9169], ["O", 0.6679, 0.5662, 0.9035], ["Ta", 0.2324, 0.9699, 0.9374], ["Ta", 0.3219, 0.4255, 0.7924], ["O", 0.9739, 0.5162, 0.6466], ["O", 0.7991, 0.4672, 0.8706], ["O", 0.1269, 0.8679, 0.6489], ["Al", 0.5292, 0.2104, 0.9408], ["O", 0.1589, 0.8095, 0.9637], ["O", 0.6211, 0.9702, 0.9073], ["O", 0.7455, 0.8453, 0.7466], ["O", 0.8168, 0.1329, 0.9573], ["Al", 0.3804, 0.5402, 0.9362], ["Ta", 0.9559, 0.9427, 0.881], ["Al", 0.7875, 0.856, 0.7097], ["Ta", 0.7091, 0.5839, 0.8608], ["O", 0.4058, 0.8403, 0.6956], ["N", 0.2446, 0.8316, 0.9109], ["N", 0.3422, 0.1805, 0.9498], ["O", 0.1403, 0.0137, 0.9051], ["O", 0.1294, 0.2766, 0.9638], ["N", 0.331, 0.5066, 0.699], ["O", 0.0836, 0.0013, 0.9592], ["Ta", 0.477, 0.737, 0.8227], ["O", 0.6503, 0.2954, 0.6477], ["O", 0.7785, 0.1031, 0.8052], ["O", 0.1014, 0.6806, 0.8576], ["O", 0.8483, 0.1849, 0.6491], ["O", 0.5102, 0.5341, 0.9589], ["O", 0.7319, 0.0981, 0.7532], ["Al", 0.7131, 0.29, 0.8826], ["O", 0.4355, 0.33, 0.7819], ["O", 0.425, 0.5384, 0.823], ["O", 0.818, 0.6489, 0.6497], ["N", 0.2929, 0.8966, 0.7558], ["Al", 0.7398, 0.0719, 0.8427], ["N", 0.1752, 0.2612, 0.8101], ["Ta", 0.2841, 0.8146, 0.8648], ["O", 0.454, 0.5589, 0.7561], ["Al", 0.5286, 0.8461, 0.669], ["O", 0.0224, 0.6451, 0.7864], ["O", 0.938, 0.1842, 0.7064], ["O", 0.0037, 0.1284, 0.9103], ["Al", 0.2965, 0.5281, 0.7382], ["O", 0.1328, 0.6163, 0.6889], ["Al", 0.6598, 0.6475, 0.6625], ["Ta", 0.1502, 0.6622, 0.9379], ["O", 0.7961, 0.8656, 0.9105], ["O", 0.7792, 0.5957, 0.8228], ["O", 0.4556, 0.0351, 0.9569], ["Al", 0.7657, 0.9721, 0.7764], ["O", 0.4991, 0.3566, 0.6952], ["N", 0.6648, 0.1861, 0.8486], ["O", 0.5026, 0.4999, 0.6483], ["O", 0.3575, 0.6888, 0.6495], ["Al", 0.6286, 0.6852, 0.7647], ["Ta", 0.0854, 0.1555, 0.7317], ["Al", 0.0021, 0.1991, 0.6679], ["O", 0.3602, 0.0116, 0.8586], ["Al", 0.9587, 0.6194, 0.8805], ["O", 0.9564, 0.0413, 0.7755], ["Ta", 0.4943, 0.1678, 0.8359], ["Ta", 0.1044, 0.0769, 0.804], ["N", 0.8118, 0.6394, 0.9586], ["Ta", 0.3618, 0.0864, 0.7659], ["O", 0.6727, 0.1829, 0.6972], ["O", 0.6902, 0.8237, 0.961], ["O", 0.6268, 0.7019, 0.8573], ["O", 0.7061, 0.6878, 0.6976], ["N", 0.98, 0.5642, 0.9156]]}, "definitions": "The barrier for holes is the channel's valence edge less the insulator's, and that for electrons is the insulator's conduction edge less the channel's. By our own rule, the glass's valence edge passes over one filled level for every 20 anions, which in oxides usually puts it 0.2 to 0.7 eV under the highest, and with nitrogen can put it further. Its conduction edge passes over up to as many empty levels that are spread over fewer than ten atoms.", "notes_on_the_results": {"known_limit": "Against 12 measured cases on GaN and SiC, ten of this method's conduction edges were within about 0.8 eV, as often high as low. MgO's was about 3 eV too low, and that of an oxide of Al and Ti 1.5 eV too high. So a change in the barrier for electrons between insulators was no better than predicting none. "}, "run_times": ["r²SCAN and HSE06 on the channel's crystal (4 atoms): 11 s on 16 vCPUs (Intel Xeon).", "melt, quench and vibrations of the glass with PET-MAD, 6 runs (107 atoms): 2,196 to 2,547 s each on 4 vCPUs (AMD EPYC).", "r²SCAN relaxation of the glass in the DFT code, 6 runs (107 atoms): 166 to 390 s each on 16 vCPUs (AMD EPYC, Intel Xeon).", "levels of the glass in the DFT code, once with HSE06 and twice with dielectric-dependent PBE0, 6 runs (107 atoms): 155 to 775 s each on 16 vCPUs (AMD EPYC, Intel Xeon).", "melt and quench of the insulator on the channel with PET-MAD, 10 runs (289 atoms): 1,052 to 3,709 s each on 16 vCPUs (AMD EPYC, Intel Xeon).", "r²SCAN relaxation of the stack in the DFT code, 10 runs (379 atoms): 379 to 1,660 s each on 16 vCPUs (AMD EPYC, Intel Xeon)."]}